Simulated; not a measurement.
{"series": "exchange with a surface group, as the reaction changes (crystal: InN; face: (10-10); cover of the other sites: none; other atom's group: H; at a surface In atom)", "what_changes": "the reaction", "about": "These values are gathered from the members' own records, and the series may have further members that aren't given here. A pair of members is compared in the methods that have both. The methods disagree on it if two put it in opposite orders, each by more than any stated margin, and it's otherwise too close to tell if one is within that margin. Signs are counted likewise. A percentage is null where the mean size is within the margin. Agreement between methods doesn't show that they're right.", "quantities": [{"quantity": "the barrier from the lowest earlier minimum on the surface to the saddle, in eV"}, {"quantity": "the largest rise on the whole way from the reactants to the products, any desorption included, in eV"}, {"quantity": "the saddle's energy from the gas, in eV"}, {"quantity": "the adsorption energy, in eV", "methods_and_checks": ["Plane-wave PAW DFT on slabs in the DFT code, with no zero-point terms. A learned potential proposed the structures, r²SCAN+rVV10 converged them, and any other method is a single point on those. This sort of step hasn't been checked against measurements. Where 17 of our saddles' energies from the gas were set against experiments, mostly for small molecules on silicon and metals, r²SCAN+rVV10 was off by 0.38 eV on average (70% of their mean size), and too low in 16. On the same structures the error was 0.30 eV (55%) in rev-vdW-DF2, 0.28 eV (51%) in RPBE. RPBE has no dispersion term, so can put a state that dispersion binds, as it does a large adsorbed molecule, far too high. The methods' agreement is therefore also counted without it."], "members": [{"member": "Al(CH₃)₃(g) + NH₂* → NH(Al(CH₃)₂)* + CH₄(g)", "note": "Its own record lists a doubt.", "r²SCAN+rVV10": -2.81, "HSE06-D3(BJ)": -2.96, "rev-vdW-DF2": -2.38, "RPBE": -1.26}, {"member": "AlCl₃(g) + NH₂* → NH(AlCl₂)* + HCl(g)", "note": "Its own record lists a doubt. Its barrier is out of a deeper well, in which a bond has already changed.", "r²SCAN+rVV10": -3.8, "HSE06-D3(BJ)": -4.07, "rev-vdW-DF2": -3.34, "RPBE": -2.31}, {"member": "Ga(CH₃)₃(g) + NH₂* → NH(Ga(CH₃)₂)* + CH₄(g)", "note": "Its own record lists a doubt. In its lowest product a fragment is also bonded to a further atom of the surface, and other members may have missed such a form.", "r²SCAN+rVV10": -2.03, "HSE06-D3(BJ)": -2.11, "rev-vdW-DF2": -1.62, "RPBE": -0.46}, {"member": "Ga(C₂H₅)₃(g) + NH₂* → NH(Ga(C₂H₅)₂)* + C₂H₆(g)", "note": "Its own record lists a doubt. In its adsorbed state a bond of the surface's own has already changed. Its largest rise ends at a product far above its lowest. Its barrier is out of a deeper well, in which a ligand has passed to the surface. In its lowest product a fragment is also bonded to a further atom of the surface, and other members may have missed such a form.", "r²SCAN+rVV10": -1.82, "HSE06-D3(BJ)": -2.03, "rev-vdW-DF2": -1.49, "RPBE": -0.28}, {"member": "GaCl₃(g) + NH₂* → NH(GaCl₂)* + HCl(g)", "note": "Its own record lists a doubt. Its largest rise ends at a product far above its lowest. In its lowest product a fragment is also bonded to a further atom of the surface, and other members may have missed such a form.", "r²SCAN+rVV10": -3.9, "HSE06-D3(BJ)": -4.1, "rev-vdW-DF2": -3.41, "RPBE": -2.33}, {"member": "GeH₄(g) + NH₂* → NH(GeH₃)* + H₂(g)", "note": "Its own record lists a doubt. Its barrier is out of a deeper well, in which a ligand has passed to the surface.", "r²SCAN+rVV10": -0.45, "HSE06-D3(BJ)": -0.54, "rev-vdW-DF2": -0.35, "RPBE": 0.08}, {"member": "H₂(g) + CH₃* → H* + CH₄(g)", "r²SCAN+rVV10": -0.16, "HSE06-D3(BJ)": -0.19, "rev-vdW-DF2": -0.1, "RPBE": 0.05}, {"member": "H₂(g) + Cl* → H* + HCl(g)", "note": "Its own record lists a doubt.", "r²SCAN+rVV10": -0.16, "HSE06-D3(BJ)": -0.12, "rev-vdW-DF2": -0.11, "RPBE": 0.11}, {"member": "H₂(g) + C₂H₅* → H* + C₂H₆(g)", "r²SCAN+rVV10": -0.15, "HSE06-D3(BJ)": -0.18, "rev-vdW-DF2": -0.1, "RPBE": 0.04}, {"member": "H₂O(g) + CH₃* → OH* + CH₄(g)", "r²SCAN+rVV10": -0.91, "HSE06-D3(BJ)": -0.85, "rev-vdW-DF2": -0.74, "RPBE": -0.38}, {"member": "H₂O(g) + H* → OH* + H₂(g)", "r²SCAN+rVV10": -0.92, "HSE06-D3(BJ)": -0.87, "rev-vdW-DF2": -0.75, "RPBE": -0.42}, {"member": "NH₃(g) + CH₃* → NH₂* + CH₄(g)", "note": "Its own record lists a doubt.", "r²SCAN+rVV10": -1.52, "HSE06-D3(BJ)": -1.52, "rev-vdW-DF2": -1.36, "RPBE": -0.89}, {"member": "NH₃(g) + Cl* → NH₂* + HCl(g)", "note": "Its own record lists a doubt.", "r²SCAN+rVV10": -1.72, "HSE06-D3(BJ)": -1.71, "rev-vdW-DF2": -1.57, "RPBE": -1.09}, {"member": "NH₃(g) + C₂H₅* → NH₂* + C₂H₆(g)", "note": "Its own record lists a doubt.", "r²SCAN+rVV10": -1.5, "HSE06-D3(BJ)": -1.49, "rev-vdW-DF2": -1.35, "RPBE": -0.9}, {"member": "NH₃(g) + H* → NH₂* + H₂(g)", "note": "Its own record lists a doubt.", "r²SCAN+rVV10": -1.54, "HSE06-D3(BJ)": -1.53, "rev-vdW-DF2": -1.39, "RPBE": -0.94}], "agreement": {"margin": 0.03, "all methods but RPBE": {"on_each_member's_sign": {"agree": 15, "disagree": 0}, "on_each_pair's_order": {"agree": 97, "disagree": 1, "too_close_to_tell": 7}}, "all methods": {"on_each_member's_sign": {"agree": 11, "disagree": 4}, "on_each_pair's_order": {"agree": 85, "disagree": 11, "too_close_to_tell": 9}}, "HSE06-D3(BJ) against r²SCAN+rVV10": {"on_each_member's_sign": {"agree": 15, "disagree": 0}, "on_each_pair's_order": {"agree": 98, "disagree": 0, "too_close_to_tell": 7}, "mean_difference": -0.0587, "mean_absolute_difference_as_percent_of_the_mean_size": 5.3, "mean_absolute_difference_in_changes_between_members_as_percent_of_their_mean_size": 8.6}, "rev-vdW-DF2 against r²SCAN+rVV10": {"on_each_member's_sign": {"agree": 15, "disagree": 0}, "on_each_pair's_order": {"agree": 98, "disagree": 1, "too_close_to_tell": 6}, "mean_difference": 0.222, "mean_absolute_difference_as_percent_of_the_mean_size": 14.2, "mean_absolute_difference_in_changes_between_members_as_percent_of_their_mean_size": 12.8}, "RPBE against r²SCAN+rVV10": {"on_each_member's_sign": {"agree": 11, "disagree": 4}, "on_each_pair's_order": {"agree": 85, "disagree": 11, "too_close_to_tell": 9}, "mean_difference": 0.827, "mean_absolute_difference_as_percent_of_the_mean_size": 53.1, "mean_absolute_difference_in_changes_between_members_as_percent_of_their_mean_size": 43.7}}}, {"quantity": "the reaction energy, in eV", "methods_and_checks": ["Plane-wave PAW DFT on slabs in the DFT code, with no zero-point terms. A learned potential proposed the structures, r²SCAN+rVV10 converged them, and any other method is a single point on those. This sort of step hasn't been checked against measurements. Where 17 of our saddles' energies from the gas were set against experiments, mostly for small molecules on silicon and metals, r²SCAN+rVV10 was off by 0.38 eV on average (70% of their mean size), and too low in 16. On the same structures the error was 0.30 eV (55%) in rev-vdW-DF2, 0.28 eV (51%) in RPBE. RPBE has no dispersion term, so can put a state that dispersion binds, as it does a large adsorbed molecule, far too high. The methods' agreement is therefore also counted without it."], "members": [{"member": "Al(CH₃)₃(g) + NH₂* → NH(Al(CH₃)₂)* + CH₄(g)", "note": "Its own record lists a doubt.", "r²SCAN+rVV10": -2.57, "HSE06-D3(BJ)": -2.68, "rev-vdW-DF2": -2.31, "RPBE": -1.65}, {"member": "AlCl₃(g) + NH₂* → NH(AlCl₂)* + HCl(g)", "note": "Its own record lists a doubt. Its barrier is out of a deeper well, in which a bond has already changed.", "r²SCAN+rVV10": -1.55, "HSE06-D3(BJ)": -1.86, "rev-vdW-DF2": -1.3, "RPBE": -0.65}, {"member": "Ga(CH₃)₃(g) + NH₂* → NH(Ga(CH₃)₂)* + CH₄(g)", "note": "Its own record lists a doubt. In its lowest product a fragment is also bonded to a further atom of the surface, and other members may have missed such a form.", "r²SCAN+rVV10": -1.8, "HSE06-D3(BJ)": -1.87, "rev-vdW-DF2": -1.55, "RPBE": -0.86}, {"member": "Ga(C₂H₅)₃(g) + NH₂* → NH(Ga(C₂H₅)₂)* + C₂H₆(g)", "note": "Its own record lists a doubt. Its largest rise ends at a product far above its lowest. Its barrier is out of a deeper well, in which a ligand has passed to the surface. In its lowest product a fragment is also bonded to a further atom of the surface, and other members may have missed such a form.", "r²SCAN+rVV10": -2.14, "HSE06-D3(BJ)": -2.22, "rev-vdW-DF2": -1.78, "RPBE": -0.78}, {"member": "GaCl₃(g) + NH₂* → NH(GaCl₂)* + HCl(g)", "note": "Its own record lists a doubt. Its largest rise ends at a product far above its lowest. In its lowest product a fragment is also bonded to a further atom of the surface, and other members may have missed such a form.", "r²SCAN+rVV10": -1.25, "HSE06-D3(BJ)": -1.42, "rev-vdW-DF2": -0.99, "RPBE": -0.31}, {"member": "GeH₄(g) + NH₂* → NH(GeH₃)* + H₂(g)", "note": "Its own record lists a doubt. Its barrier is out of a deeper well, in which a ligand has passed to the surface.", "r²SCAN+rVV10": 0.13, "HSE06-D3(BJ)": 0.02, "rev-vdW-DF2": 0.19, "RPBE": 0.52}, {"member": "H₂(g) + CH₃* → H* + CH₄(g)", "r²SCAN+rVV10": -0.38, "HSE06-D3(BJ)": -0.39, "rev-vdW-DF2": -0.34, "RPBE": -0.51}, {"member": "H₂(g) + Cl* → H* + HCl(g)", "note": "Its own record lists a doubt.", "r²SCAN+rVV10": 1.31, "HSE06-D3(BJ)": 1.29, "rev-vdW-DF2": 1.2, "RPBE": 1.05}, {"member": "H₂(g) + C₂H₅* → H* + C₂H₆(g)", "r²SCAN+rVV10": -0.29, "HSE06-D3(BJ)": -0.3, "rev-vdW-DF2": -0.28, "RPBE": -0.66}, {"member": "H₂O(g) + CH₃* → OH* + CH₄(g)", "r²SCAN+rVV10": -0.77, "HSE06-D3(BJ)": -0.52, "rev-vdW-DF2": -0.67, "RPBE": -0.63}, {"member": "H₂O(g) + H* → OH* + H₂(g)", "r²SCAN+rVV10": -0.4, "HSE06-D3(BJ)": -0.14, "rev-vdW-DF2": -0.34, "RPBE": -0.12}, {"member": "In(CH₃)₃(g) + NH₂* → NH(In(CH₃)₂)* + CH₄(g)", "note": "Its own record lists a doubt.", "r²SCAN+rVV10": -1.86, "HSE06-D3(BJ)": -1.9, "rev-vdW-DF2": -1.6, "RPBE": -0.89}, {"member": "Mg(C₅H₅)₂(g) + NH₂* → NH(MgC₅H₅)* + C₅H₆(g)", "note": "Its own record lists a doubt. Its path starts with a bond already parted, so its barrier may be only a later part's.", "r²SCAN+rVV10": -0.37, "HSE06-D3(BJ)": -0.58, "rev-vdW-DF2": -0.38, "RPBE": 0.1}, {"member": "NH₃(g) + CH₃* → NH₂* + CH₄(g)", "note": "Its own record lists a doubt.", "r²SCAN+rVV10": -0.7, "HSE06-D3(BJ)": -0.53, "rev-vdW-DF2": -0.66, "RPBE": -0.57}, {"member": "NH₃(g) + Cl* → NH₂* + HCl(g)", "note": "Its own record lists a doubt.", "r²SCAN+rVV10": 0.98, "HSE06-D3(BJ)": 1.15, "rev-vdW-DF2": 0.88, "RPBE": 0.99}, {"member": "NH₃(g) + C₂H₅* → NH₂* + C₂H₆(g)", "note": "Its own record lists a doubt.", "r²SCAN+rVV10": -0.62, "HSE06-D3(BJ)": -0.44, "rev-vdW-DF2": -0.6, "RPBE": -0.72}, {"member": "NH₃(g) + H* → NH₂* + H₂(g)", "note": "Its own record lists a doubt.", "r²SCAN+rVV10": -0.33, "HSE06-D3(BJ)": -0.14, "rev-vdW-DF2": -0.32, "RPBE": -0.06}, {"member": "SiH₄(g) + NH₂* → NH(SiH₃)* + H₂(g)", "note": "Its own record lists a doubt.", "r²SCAN+rVV10": -0.47, "HSE06-D3(BJ)": -0.57, "rev-vdW-DF2": -0.36, "RPBE": -0.01}], "agreement": {"margin": 0.03, "all methods but RPBE": {"on_each_member's_sign": {"agree": 17, "disagree": 0, "too_close_to_tell": 1}, "on_each_pair's_order": {"agree": 134, "disagree": 8, "too_close_to_tell": 11}}, "all methods": {"on_each_member's_sign": {"agree": 15, "disagree": 1, "too_close_to_tell": 2}, "on_each_pair's_order": {"agree": 115, "disagree": 28, "too_close_to_tell": 10}}, "HSE06-D3(BJ) against r²SCAN+rVV10": {"on_each_member's_sign": {"agree": 17, "disagree": 0, "too_close_to_tell": 1}, "on_each_pair's_order": {"agree": 137, "disagree": 8, "too_close_to_tell": 8}, "mean_difference": -0.00111, "mean_absolute_difference_as_percent_of_the_mean_size": 13.7, "mean_absolute_difference_in_changes_between_members_as_percent_of_their_mean_size": 16.8}, "rev-vdW-DF2 against r²SCAN+rVV10": {"on_each_member's_sign": {"agree": 18, "disagree": 0}, "on_each_pair's_order": {"agree": 144, "disagree": 0, "too_close_to_tell": 9}, "mean_difference": 0.104, "mean_absolute_difference_as_percent_of_the_mean_size": 12.9, "mean_absolute_difference_in_changes_between_members_as_percent_of_their_mean_size": 13.7}, "RPBE against r²SCAN+rVV10": {"on_each_member's_sign": {"agree": 16, "disagree": 1, "too_close_to_tell": 1}, "on_each_pair's_order": {"agree": 126, "disagree": 20, "too_close_to_tell": 7}, "mean_difference": 0.407, "mean_absolute_difference_as_percent_of_the_mean_size": 50.4, "mean_absolute_difference_in_changes_between_members_as_percent_of_their_mean_size": 50.8}}}]}